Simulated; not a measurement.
{"formula": "HfZr3Au2", "space_group": "P4mm", "property": "electric field gradients and quadrupole couplings", "method": {"name": "r²SCAN", "program": "dft", "known_error": "These runs use's own PAW data, which differ from the ground state's."}, "notes": ["The gradients are for atoms at rest. Vzz is the tensor's principal value of largest size. A coupling is the size of eQVzz/h, for the isotope's tabulated quadrupole moment Q (Stone, IAEA, INDC(NDS)-0833, 2021). A site's number counts its element's sites in the structure's order.", "Spin–orbit coupling is left out, which can move the gradients at and beside Hf and Au. In our tests it moved some heavy elements' by next to nothing, and Bi's in Bi₂Se₃ by over half."], "caution": "Some of these results are doubtful; see the notes after them.", "values": {"sites": {"Hf": {"Vzz_1e21_V_per_m2": 4.68, "asymmetry": 0.0, "isotope": "177Hf", "quadrupole_coupling_size_MHz": 381, "highest_NQR_line_MHz": 81.7}, "Zr1": {"Vzz_1e21_V_per_m2": -0.4, "asymmetry": 0.0, "isotope": "91Zr", "quadrupole_coupling_size_MHz": 1.7, "highest_NQR_line_MHz": 0.511}, "Zr2": {"Vzz_1e21_V_per_m2": -0.39, "asymmetry": 0.0, "isotope": "91Zr", "quadrupole_coupling_size_MHz": 1.65, "highest_NQR_line_MHz": 0.495}, "Zr3": {"Vzz_1e21_V_per_m2": 0.84, "asymmetry": 0.0, "isotope": "91Zr", "quadrupole_coupling_size_MHz": 3.57, "highest_NQR_line_MHz": 1.07}, "Au1": {"Vzz_1e21_V_per_m2": -21.5, "asymmetry": 0.0, "Vzz_axis": "along c", "isotope": "197Au", "quadrupole_coupling_size_MHz": 285, "highest_NQR_line_MHz": 142}, "Au2": {"Vzz_1e21_V_per_m2": -23.5, "asymmetry": 0.0, "Vzz_axis": "along c", "isotope": "197Au", "quadrupole_coupling_size_MHz": 311, "highest_NQR_line_MHz": 155}}}, "structure": {"cell": {"a": 3.279, "c": 11.694}, "sites": [["Hf", "1a", 0, 0, 0], ["Zr", "1a", 0, 0, 0.3188], ["Zr", "1b", 0.5, 0.5, 0.5006], ["Zr", "1b", 0.5, 0.5, 0.8231], ["Au", "1a", 0, 0, 0.6601], ["Au", "1b", 0.5, 0.5, 0.1507]], "relaxed_in": "r²SCAN", "starting_structure": "a guess, made by putting other elements into another crystal's structure, and relaxing or resizing it with learned potentials"}, "ground_state": {"method": "r²SCAN", "program": "dft", "energy_above_hull_meV_per_atom": 1, "magnetic_order": "none"}, "notes_on_the_results": {"notes": ["By Löwdin's projections in the DFT code, Au1's d orbitals hold 9.58 electrons, and dxy + dx²−y² − (dxz + dyz)/2 − dz² is −0.01, with z along the axis of Vzz; Au2's d orbitals hold 9.55 electrons, and dxy + dx²−y² − (dxz + dyz)/2 − dz² is −0.01, with z along the axis of Vzz. These counts move charge from anions to cations, so they compare only between sites with like neighbours, and to about 0.03 electron. A positive imbalance makes Vzz more positive, but uneven p orbitals, which aren't counted, often outweigh it.", "The gradient at Au1 and Au2 is less sure than the known error says. Those of linear gold(I) were 11 to 38% too small, and those of square-planar gold(III) up to 1.9 mm/s off, most of all where the measured one is near zero.", "At Hf, Zr1, Zr2 and Zr3, a coarser mesh of k-points may change the gradient by up to a quarter, or by 0.04 × 10²¹ V/m² where it is small."]}, "run_times": {"this_property": ["r²SCAN single point with electric field gradients (6 atoms, 3,240 k-points): 4.5 min on 4 vCPUs (Intel Xeon).", "r²SCAN single point with electric field gradients on a coarser k-mesh as a check (6 atoms, 1,536 k-points): 1.8 min on 4 vCPUs (Intel Xeon).", "r²SCAN single point (6 atoms, 726 k-points): 25 s on 4 vCPUs (AMD EPYC).", "Together these used 27 vCPU-minutes."]}}